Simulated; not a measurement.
{"formula": "Mn2Si", "space_group": "I4/mmm", "property": "plasma frequency and Fermi velocity", "method": {"name": "r²SCAN", "program": "The DFT code and BoltzTraP2 26.3.1", "known_error": "In our tests on 28 metals, its plasma frequencies missed the measured ones by 13% in the median and were mostly too high, most of all in the magnets Fe and FeSn, at 1.7 and 2.6 times the measured."}, "notes": ["BoltzTraP2 interpolated the bands from 3159 irreducible k-points. The sums over the Fermi surface are at 300 K, without spin–orbit coupling. The plasma frequency is Drude's, unscreened. All electrons are taken to have one mean free path λ, which isn't calculated. Correlations that make electrons heavier are left out.", "These are the figures of the magnetic order that is given, and can change much with that order.", "The remaining notes are on the crystal's structure and ground state.", "r²SCAN can give a metal moments that are too large, or that the real one lacks, and can choose the wrong order."], "caution": "The crystal's structure or ground state is in some doubt; see the notes after the results.", "structure": {"cell": {"a": 2.642, "c": 10.293}, "sites": [["Mn", "4e", 0, 0, 0.3421], ["Si", "2a", 0, 0, 0]], "relaxed_in": "r²SCAN", "starting_structure": "a calculated one from the Alexandria database"}, "values": {"plasma_frequency_eV": 1.79, "rms_fermi_velocity_1e5_m_per_s": 2.1, "resistivity_times_mean_free_path_1e-16_ohm_m2": 41.3, "lowest_plasma_frequency_eV": 1.64, "highest_plasma_frequency_eV": 1.85, "resistivity_times_mean_free_path_along_best_axis_1e-16_ohm_m2": 34.4, "resistivity_times_mean_free_path_along_worst_axis_1e-16_ohm_m2": 69.6}, "ground_state": {"method": "r²SCAN", "program": "dft", "energy_above_hull_meV_per_atom": 141, "magnetic_order": "antiferromagnetic"}, "notes_on_the_results": {"notes": ["The plasma frequency is 1.85 eV in the ab plane and 1.64 along c, with a root mean square of 1.79.", "The resistivity times λ is 34.4 × 10⁻¹⁶ Ω m² in the ab plane and 69.6 along c, with a harmonic mean of 41.3.", "The remaining notes are on the crystal's structure and ground state.", "The crystal's relaxation moved far from the starting structure.", "Another structure of this formula, one built by analogy with a form of Ni₂Si, in space group Pnma, lies 63 meV per atom below the crystal."]}, "run_times": {"this_property": ["r²SCAN single point with band energies, 4 runs (3 atoms, 6,561 k-points, spin-polarised): from 21 s to 28 s (both of those: bands at 320 k-points) on 4 vCPUs (AMD EPYC), summing to 1.7 min.", "r²SCAN single point with band energies, 4 runs (3 atoms, 6,561 k-points, spin-polarised): from 10 s (bands at 525 k-points) to 16 s (bands at 1,579 k-points) on 16 vCPUs (AMD EPYC), summing to 53 s.", "BoltzTraP2, band interpolation and Boltzmann transport, 4 runs (3 atoms, 6 bands): from 6 s (180 irreducible k-points) to 87 s (3,159 irreducible k-points) on 4 vCPUs (AMD EPYC), summing to 1.9 min.", "Together these used 28 vCPU-minutes."]}}